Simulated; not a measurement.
{"formula": "K2SnSe3", "space_group": "P-1", "property": "surface energy and band edges", "of": {"face": "(0 1 0)", "termination": "K, with Se at 0.45 Å beneath it as cut"}, "method": {"name": "r²SCAN+rVV10 on a slab, with HSE06 for the band edges that are marked so", "program": "dft", "known_error": "In our tests on ten faces, ionisation energies were on average 0.4 eV off in HSE06 and 0.8 in r²SCAN, and up to 1.1 and 1.7 too low (MgO), and seven faces' affinities 0.3 and 0.4 eV off on average, and up to 0.9 and 1.2; the surface energy is untested."}, "notes": ["The cut breaks 14.1 K–Se (3.28 to 3.87 Å) bonds per nm², for the two new faces together.", "The slab is bare and stoichiometric. A learned potential (PET-OMat) chose its cut and starting positions, from which r²SCAN+rVV10 relaxed it, with its middle held. A reconstruction may have been missed.", "The values leave out spin–orbit coupling.", "The remaining notes are on the crystal's structure and ground state.", "A real form can lie above another if it is made at high pressure or temperature. DFT can also misrank two forms, as r²SCAN puts rutile above anatase, and hcp Co above bcc.", "The gap in r²SCAN+rVV10 is typically 20 to 30% too narrow, by our tests."], "caution": "The crystal's structure or ground state is in some doubt; see the notes after the results.", "values": {"surface_energy_J_per_m2": 0.26, "ionisation_energy_eV": 4.45, "electron_affinity_eV": 2.36, "ionisation_energy_hse06_eV": 4.76, "electron_affinity_hse06_eV": 2.15, "gap_at_face_eV": 2.09, "tensile_surface_stress_averaged_over_directions_N_per_m": 0.1, "outer_atoms_move_out_from_slab_middle_A": {"K": -0.35}}, "structure": {"cell": {"a": 6.83, "b": 7.545, "c": 8.573, "alpha": 75.65, "beta": 75.42, "gamma": 67.86}, "sites": [["K", "2i", 0.1094, 0.2087, 0.1071], ["K", "2i", 0.3673, 0.5247, 0.3121], ["Sn", "2i", 0.3464, 0.065, 0.6908], ["Se", "2i", 0.1438, 0.4097, 0.7123], ["Se", "2i", 0.2698, 0.9448, 0.4578], ["Se", "2i", 0.3616, 0.8067, 0.9356]], "relaxed_in": "r²SCAN+rVV10", "starting_structure": "a calculated one from the Materials Project", "slab": {"atoms": 36, "thickness_A": 20.7, "surface_cell": {"a": 6.83, "b": 8.57, "gamma": 104.6}}}, "ground_state": {"method": "r²SCAN+rVV10", "program": "dft", "energy_above_hull_meV_per_atom": 8, "magnetic_order": "none"}, "notes_on_the_results": {"notes": ["The remaining notes are on the crystal's structure and ground state.", "The crystal lies 8 meV per atom above another structure of this formula, one built by analogy with a form of K₂SnTe₃, in space group Cmce."]}, "run_times": {"this_property": ["The learned potential PET-OMat, first guess at the structure, which DFT may not use (12 atoms): 13 s on 4 vCPUs (Intel Xeon).", "The learned potential PET-OMat, screening and relaxations of candidate slabs, 4 runs (at most 128 atoms): from 37 s (1 face) to 3.6 min (14 faces) on 16 vCPUs, summing to 6.0 min.", "r²SCAN+rVV10 relaxation in a fixed cell, 6 runs (cell with vacuum): from 18 s (24 atoms, 6 k-points, 5 steps) to 32 s (36 atoms, 6 k-points, 4 steps) on 16 vCPUs (AMD EPYC), summing to 2.5 min.", "r²SCAN+rVV10 single point, 7 runs: from 8 s (12 atoms, 45 k-points) to 24 s (36 atoms, 9 k-points, cell with vacuum) on 16 vCPUs (AMD EPYC), summing to 2.0 min.", "r²SCAN+rVV10 single point, 5 runs: from 14 s (12 atoms, 3×3×3 k-mesh) to 35 s (24 atoms, 4 k-points, cell with vacuum) on 4 vCPUs (AMD EPYC), summing to 2.2 min.", "r²SCAN+rVV10 single point with band energies, 3 runs (36 atoms, 9 k-points, bands at 20 k-points, cell with vacuum): 43 to 49 s each on 16 vCPUs (AMD EPYC), summing to 2.2 min.", "r²SCAN+rVV10 single point with band energies, 2 runs (12 atoms, bands at 1 k-point): 14 s (3×3×3 k-mesh) and 15 s (36 k-points) on 4 vCPUs (AMD EPYC).", "HSE06 single point with band energies (12 atoms, 36 k-points, bands at 2 k-points): 21 s on 32 vCPUs (AMD EPYC).", "HSE06 single point, 3 runs (24 atoms, 4 k-points, cell with vacuum): 43 to 57 s each on 16 vCPUs (AMD EPYC), summing to 2.6 min.", "Together these used 4.5 vCPU-hours.", "These runs were for 3 cuts of its faces together."]}}